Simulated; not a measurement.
{"formula": "KSc(SeO3)2", "space_group": "P6_3mc", "property": "band gap", "method": {"name": "HSE06, without phonons or spin–orbit coupling, but for the values that name the coupling", "program": "dft", "known_error": "In our tests on crystals other than halides to which it gave 4 to 6 eV, HSE06 missed 14 measured band gaps by 0.4 eV on average, nearly always too narrow, and 28 edges of absorption by as much, either way."}, "structure": {"cell": {"a": 5.602, "c": 11.695}, "sites": [["K", "2b", "1/3", "2/3", 0], ["Sc", "2b", "1/3", "2/3", 0.3113], ["Se", "2a", 0, 0, 0.349], ["Se", "2b", "1/3", "2/3", 0.6467], ["O", "6c", 0.1561, 0.8439, 0.4167], ["O", "6c", 0.4908, 0.5092, 0.7095]], "relaxed_in": "r²SCAN", "starting_structure": "a guess, made by putting other elements into another crystal's structure, and relaxing or resizing it with learned potentials"}, "values": {"band_gap_eV": 5.82, "gap_type": "direct", "valence_top_at": "Γ", "conduction_bottom_at": "Γ", "least_direct_gap_eV": 5.82, "band_gap_with_spin_orbit_eV": 5.82}, "measured": ["Measured on KSc(SeO3)2 (Pnma): optical gap 5.4 eV (298 K, UV-vis diffuse reflectance)."], "ground_state": {"method": "r²SCAN", "program": "dft", "energy_above_hull_meV_per_atom": 0, "band_gap_eV": 4.62, "magnetic_order": "none"}, "notes_on_the_results": {"notes": ["Spin–orbit coupling doesn't change the gap in r²SCAN on this structure, and so is taken not to change HSE06's."]}, "run_times": {"this_property": ["HSE06 single point with band energies (20 atoms, 32 k-points, bands at 2 k-points): 48 s on 16 vCPUs (Intel Xeon).", "r²SCAN+SOC single point with band energies (20 atoms, 32 k-points, with a search for the band edges over many further k-points): 75 s on 16 vCPUs (Intel Xeon).", "Together these used 33 vCPU-minutes.", "Of these, the runs added for a study of the band edges with spin–orbit coupling (methods run: r²SCAN+SOC) used 20 vCPU-minutes.", "A calculation may also rest on runs that weren't added for it."]}}